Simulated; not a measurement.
{"title": "Selective deposition: Hf(NMe₂)₄ [tetrakis(dimethylamido)hafnium] on a layer of the inhibitor aniline on bare WC(0001), ending in W", "layer": {"each_molecule_binds_by": "aniline → C₆H₆N* + ½ H₂", "molecules_in_the_full_cell": 3, "molecules_per_nm2": 3.4, "note": "The layer is taken as given here, whether or not it would form and last at a process's temperature."}, "notation": "A star marks what is bound to the surface, and an inhibitor's group is written as its formula in square brackets.", "series": [{"series": "Selective deposition: Hf(NMe₂)₄ [tetrakis(dimethylamido)hafnium] on a layer of aniline on each surface", "what_changes": "the surface"}, {"series": "Selective deposition: each precursor on a layer of aniline on bare WC(0001), ending in W", "what_changes": "the precursor"}, {"series": "Selective deposition: Hf(NMe₂)₄ [tetrakis(dimethylamido)hafnium] on a layer of each inhibitor on bare WC(0001), ending in W", "what_changes": "the inhibitor"}], "method": {"slab": "The slab was cut from the bulk crystal, with 7 atomic layers, and W outermost on both sides. The lowest 3 are held at the bulk's places. Learned potentials proposed the layer's packing. For this record DFT relaxed all but the 36 held atoms of the slab's 123 (W₄₈C₅₄H₁₈N₃), in a periodic cell of 10.07 by 10.07 Å at 120° (0.88 nm²) that is 32.5 Å high. Those atoms and that height are the full layer's.", "dft": "Plane-wave PAW DFT, with a cutoff of 510 eV (around which the plane waves fade out), a 2×2 mesh of k-points shifted from Γ by 0.5 and 0.5 of a step, Gaussian smearing of 0.2 eV and a dipole correction. Each gas is one molecule in a box, at the same cutoff. Structures were converged on r²SCAN+rVV10's own forces, to 0.05 eV/Å, or at worst 0.1, unless a doubt says otherwise, by our optimiser, in which a learned potential only chooses the next point. Each energy is then a single point with a search for lower electronic states, magnetic ones included. The values in optB88-vdW and rev-vdW-DF2 are such single points on r²SCAN+rVV10's structures, and not those methods' own minima or saddles.", "search": "The structures were proposed by the potential PET-MAD (PET-MAD-S 1.6, learned from r²SCAN without spin), with D3(BJ) added. For binding, the whole precursor was dropped on the layer from up to 32 starts, and the lowest were briefly annealed with the layer. A reaction's own start counts as bound too, unless the potential's way in to it has a hump that would hinder it. A lower start behind such a hump is noted, or listed as a reaction if it binds by over 1.8 eV. Each search's energies count from the lowest, in DFT, of a few forms of the layer alone, among them any lower one that it had itself made. These reactions were searched, unless a note says otherwise: the sort that is fastest on the clean face and up to two others, at the roomiest places that the layer leaves, and the likeliest of a few sorts of attack on the inhibitor. For each, the precursor was lowered into the layer from up to 32 starts, held with its bonds half made, and annealed. The lowest structures were climbed to saddles, or scanned along those bonds. Where the top was low, the precursor was also drawn back out by stages, to look for a higher point on its way in. DFT then converged the best path's top and its products, but didn't follow the path between them. A saddle has a negative curvature in DFT along the reacting bonds, and may have soft unstable motions besides. Where none was reached, the top is a structure that springs held, without the springs' energy, which can lie above or below the true saddle. Where the way in has a top too, the values are for the one whose free energy at 500 K is estimated to be higher, and each rate takes whichever is higher by its own method and temperature. A second learned potential also annealed some of the best structures, and its structure is used where DFT found that clearly lower. A lower pose or path, or another reaction altogether, may exist.", "states": "All of these are r²SCAN+rVV10's, unless a key names another method. An atom's number is its place in the cell, and a bonded neighbour is any atom within about 1.3 times the sum of the covalent radii, which at a saddle can be a mere contact. Energies count from the surface before the step, with any arriving gas far away. The dipole is the whole cell's, and is positive where its positive end is on top. The room above a site is the mean distance to the inhibitors' nearest heavy atom from points 1.5, 3 and 4.5 Å above it, each counted up to 6 Å. Positions are those of the precursor and the atoms that hold it, with the vacuum along +z.", "rates": "Rates are by transition-state theory, from each named method's energies on r²SCAN+rVV10's structures, with a value for each temperature. The spread is the range of the methods' logarithms. rev-vdW-DF2 and optB88-vdW are close kin, so their agreement shows little. Gases are ideal, with their translation, rigid rotation, symmetry number and spin. Estimated vibrations come from a rule of ours, which turns a gas's rigid motions into soft vibrations and is fitted to calculated ones, so their prefactors are only typical ones. On 919 calculated states, most of them outside that fit, it misses the free energy's thermal part by 12% on average (about 13-fold in a rate at 280 °C), and by far more with bulky ligands, so it's shifted to match a like calculated state where there is one. For a bulky precursor that is bonded or reacting on an insulator's layer, that shift instead comes from fits of ours to how tightly its structure is held, made on about 4,000 calculated states. With each face left out in turn, they miss those states' thermal part by 5% on average (about threefold in a rate at 250 °C). They're less sure in the most crowded states, and at a top that is no saddle. On a conductor's layer the same fits are used, and are less sure, since they were made on insulators. They're corrected there by half of their mean miss on the clean face, for that precursor or else for others. Every site is taken to cover 0.2 nm², to match the calculated one, to ignore its neighbours and to trap each molecule that strikes it while it's empty. Desorption follows from that by detailed balance. “At once” marks a constant over kT/h, about 10¹³ s⁻¹, where this theory fails and no spread is given. A reaction's rate is how fast an unreacted site is converted for good, if that were its only reaction. A product can fall back until its by-product leaves, or until a further step uses it up, which is assumed to take a second. Only the time that a site spends unreacted is counted, so a rate can exceed that step's. An H atom that splits off an arriving molecule on a metal is assumed not to return. The rate includes the wait for a molecule, so it can't exceed the collisions, and methods that all reach that limit may still differ on the barrier. Tunnelling, other conformers and a weakly bound molecule's free gliding are left out, so the spread isn't the whole error. These are single steps on an ideal face, and not rates of growth."}, "known_errors": ["This method's transition states missed our check against measurements: r²SCAN+rVV10 put 18 of 19, mostly of small molecules on silicon and metals, lower against the gas than experiments do, and was off by 0.38 eV on average (76% of their mean size, or 3.7 decades in a rate at 250 °C), and rev-vdW-DF2 by 0.30 eV (59%). A second check judged r²SCAN+rVV10's mean errors by pass marks that we fixed beforehand. Its measurements are mostly of small molecules, and its desorptions mostly of weakly bound ones, near 200 K. The 55 free-energy barriers to desorption from metals were 22% off, mostly too high, which passes, but is no better than guessing one value for all (rev-vdW-DF2 was 30% off, mostly too low, and misses). Without Au and Ag r²SCAN+rVV10's error is 32%, which would miss. The 31 on bare oxides and graphite were 18% off, which passes (rev-vdW-DF2 was 29% off, and misses). The 20 prefactors of desorption were 1.5 decades off, mostly too high, which only just passes, but is no better than guessing one value for all. The 16 free-energy barriers to a first reaction on metals were 26% off, mostly too low, which misses (rev-vdW-DF2 was 26% off, mostly too low, and misses). The 14 free-energy barriers to a layer's decomposition on metals were 51% off, mostly too high, which misses, and is no better than guessing one value for all (rev-vdW-DF2 was 50% off, and misses). The worst was four times too high, in a perfect layer that left its fragments no free site, and 3 more layers gave no value. The 10 chances that a precursor reacts at a collision were 4.2 decades off, too high in 8, which misses, and is no better than guessing one value for all (rev-vdW-DF2 was 4.0 decades off, too high in 8, and misses). About half of those references are our estimates from the dose that saturates a face, whereas the calculation is for its best site. The 12 chances that H₂ or CH₄ reacts at a collision with a metal were 1.6 decades off, too high in 12, which passes (rev-vdW-DF2 was 1.0 decades off, too high in 10, and passes). The 43 full layers' densities were 27% off, which misses. On metals the outcome was right for 42 of 43 molecules that react on heating, and 18 of 27 that leave whole, which misses. Another 5 of its slowest cases hadn't ended. No rate was checked for a precursor of Mo, Ru or Hf, on a native oxide, or for any precursor on a layer.", "The layer is one packing in a small periodic cell, on an ideal slab, and a missing molecule repeats in every cell. A real layer has a range of gaps, and boundaries and dirt, and can spread aside to make room. A co-reactant can also change it, as by hydrolysing a silane's remaining ligands. So these numbers don't say whether a real film grows. No barrier in a layer has been checked against a measurement.", "Forty cases on layers were searched again, from another seed and with twice the effort. In r²SCAN+rVV10, 76 bound states moved by 0.06 eV on average (5% of the binding), and three were lower by 0.2 to 0.9 eV. 126 reactions' tops moved by 0.15 eV (13% of their mean distance from the gas's level): 12 were lower by 0.2 to 1.3 eV, and 14 higher by 0.2 to 1.0. So the fastest rate at 250 °C moved over a hundredfold on 17 of 75 faces. Both searches share their potentials and their rules for sites, and can miss the same path.", "Outside the rates, energies are electronic ones, extrapolated to no smearing, with no zero-point, thermal or entropy terms and no spin–orbit coupling. They hold for this slab and coverage, and the slab's size wasn't varied for this case.", "These are calculated steps on ideal slabs, and no forecast of whether or where a film grows, even where the methods agree. A rule that we built on such steps called 22 of 50 published cases of selective deposition rightly (44%), where always saying “no selectivity” gets 25."], "on_the_full_layer": {"the_layer_alone": {"room_above_the_roomiest_site_Å": 2.2, "work_function_eV": 2.67, "dipole_e_Å": 1.18}, "binding": {"doubts": ["Some of these results are doubtful; see the notes after them."], "value": {"quantity": "adsorption energy of the whole precursor, which is negative where it binds", "eV": {"r²SCAN+rVV10": -1.03, "optB88-vdW": -1.23, "rev-vdW-DF2": -0.86}, "agreement": "The slab's 3 methods with dispersion agree on the sign, and span 0.37 eV, or 36% of r²SCAN+rVV10's value."}, "held_by": "no bond or hydrogen bond, going by distances", "shortest_distances_Å": {"its H to an inhibitor's H": 2.2}, "height_of_its_Hf_above_the_undisturbed_layer's_highest_heavy_atom_Å": 2.6, "bader_charge_of_the_bound_molecule_e": -0.01, "notes_on_the_results": {"doubts": ["The bound precursor comes within 2.7 Å of its periodic image, so its energy includes that contact."]}}, "reactions": [{"sort": "scission of one of its C–H bonds", "equation": "Hf(NMe₂)₄ → C₈H₂₃HfN₄* + H*, by C–H scission"}, {"sort": "scission of its Hf–NMe₂ bond", "equation": "Hf(NMe₂)₄ → Hf(NMe₂)₃* + NMe₂*"}, {"sort": "an attack at the inhibitor's own N–H", "equation": "[C₆H₅N]H* + Hf(NMe₂)₄ → [C₆H₅N]Hf(NMe₂)₃* + HNMe₂"}], "rates": {"celsius": [150, 250, 350], "gas_pressure_Pa": 10, "log10_collisions_with_a_site_per_second": [4.1, 4.1, 4.0], "the_whole_molecule": {"vibrations": "estimated", "entropy_of_adsorption_J_per_mol_K_at_250_C_and_1_bar": -215, "desorption": {"log10_prefactor_per_second_at_250_C": 19.1, "arrhenius_activation_energy_eV_at_250_C": {"r²SCAN+rVV10": 0.92, "rev-vdW-DF2": 0.75, "optB88-vdW": 1.11}, "log10_rate_constant_per_second": {"r²SCAN+rVV10": [8.1, 10.3, 11.7], "rev-vdW-DF2": [10.2, 11.9, 13.1], "optB88-vdW": [5.8, 8.4, 10.1], "spread": [4.4, 3.5, 3.0]}}, "log10_share_of_sites_taken_if_it_did_not_react": {"r²SCAN+rVV10": [-4.0, -6.2, -7.6], "rev-vdW-DF2": [-6.1, -7.8, -9.0], "optB88-vdW": [-1.7, -4.3, -6.0], "spread": [4.4, 3.5, 3.0]}}, "reactions": [{"equation": "Hf(NMe₂)₄ → C₈H₂₃HfN₄* + H*, by C–H scission"}, {"equation": "Hf(NMe₂)₄ → Hf(NMe₂)₃* + NMe₂*"}, {"equation": "[C₆H₅N]H* + Hf(NMe₂)₄ → [C₆H₅N]Hf(NMe₂)₃* + HNMe₂, where the inhibitor's group is in square brackets", "vibrations": "estimated", "over_its_transition_state_from_the_bound_molecule": {"log10_prefactor_per_second_at_250_C": 10.2, "arrhenius_activation_energy_eV_at_250_C": {"r²SCAN+rVV10": 0.14, "rev-vdW-DF2": 0.18, "optB88-vdW": 0.19}, "log10_rate_constant_per_second": {"r²SCAN+rVV10": [8.6, 8.9, 9.1], "rev-vdW-DF2": [8.1, 8.5, 8.8], "optB88-vdW": [8.0, 8.4, 8.7], "spread": [0.6, 0.5, 0.4]}}, "log10_reverse_rate_constant_per_second": {"r²SCAN+rVV10": [5.4, 6.9, 7.9], "rev-vdW-DF2": [3.8, 5.6, 6.8], "optB88-vdW": [3.1, 5.0, 6.3], "spread": [2.3, 1.9, 1.6]}, "desorption_of_its_by_product": {"log10_prefactor_per_second_at_250_C": 18.4, "arrhenius_activation_energy_eV_at_250_C": {"r²SCAN+rVV10": 0.6, "rev-vdW-DF2": 0.66, "optB88-vdW": 0.84}, "log10_rate_constant_per_second": {"r²SCAN+rVV10": [11.2, 12.6, "at once"], "rev-vdW-DF2": [10.5, 12.0, 13.0], "optB88-vdW": [8.3, 10.3, 11.6], "spread": [2.9, 2.3, null]}}, "log10_chance_that_a_colliding_molecule_reacts_before_it_leaves": {"r²SCAN+rVV10": [-0.1, -1.4, -2.5], "rev-vdW-DF2": [-2.1, -3.4, -4.3], "optB88-vdW": [0.0, -0.3, -1.4], "spread": [2.1, 3.1, 2.9]}, "log10_rate_per_site_per_second_if_it_were_the_only_reaction": {"r²SCAN+rVV10": [4.0, 2.7, 1.5], "rev-vdW-DF2": [2.0, 0.7, -0.2], "optB88-vdW": [4.1, 3.8, 2.7], "spread": [2.1, 3.1, 2.9]}}]}}, "on_the_layer_with_one_molecule_missing": {"the_layer_alone": {"room_above_the_roomiest_site_Å": 3.3, "work_function_eV": 3.09, "dipole_e_Å": 0.98}, "binding": {"doubts": ["Some of these results are doubtful; see the notes after them."], "value": {"quantity": "adsorption energy of the whole precursor, which is negative where it binds", "eV": {"r²SCAN+rVV10": -1.21, "optB88-vdW": -1.37, "rev-vdW-DF2": -1.02}, "agreement": "The slab's 3 methods with dispersion agree on the sign, and span 0.35 eV, or 29% of r²SCAN+rVV10's value."}, "held_by": "no bond or hydrogen bond, going by distances", "shortest_distances_Å": {"its H to the face's W": 2.23}, "height_of_its_Hf_above_the_undisturbed_layer's_highest_heavy_atom_Å": 2.0, "bader_charge_of_the_bound_molecule_e": -0.01, "notes_on_the_results": {"doubts": ["The bound precursor comes within 2.8 Å of its periodic image, so its energy includes that contact."]}}, "reactions": [{"sort": "scission of one of its C–H bonds", "equation": "Hf(NMe₂)₄ → C₈H₂₃HfN₄* + H*, by C–H scission", "outcome": "DFT converged a saddle, which in the learned potential leads from the whole precursor to the products. On the way in between the inhibitors, the potential found no hump that lay above both its own top of the reaction and a level 1.1 eV under the gas.", "values": [{"quantity": "energy of the saddle, from the layer and the gas apart", "eV": {"r²SCAN+rVV10": -0.74, "optB88-vdW": -0.83, "rev-vdW-DF2": -0.56}, "agreement": "The slab's 3 methods with dispersion agree on the sign, and span 0.27 eV, or 36% of r²SCAN+rVV10's value."}, {"quantity": "barrier, from the bound precursor to the saddle", "eV": {"r²SCAN+rVV10": 0.48, "optB88-vdW": 0.54, "rev-vdW-DF2": 0.46}, "agreement": "The slab's 3 methods with dispersion span 0.08 eV, or 17% of r²SCAN+rVV10's value."}, {"quantity": "that top less the same reaction's on the clean face, each from its own reactants apart, in its own cell and at its own best site, which needn't be the same one", "eV": {"r²SCAN+rVV10": 2.61, "optB88-vdW": 2.12, "rev-vdW-DF2": 2.45}, "agreement": "The slab's 3 methods with dispersion agree on the sign, and span 0.49 eV, or 19% of r²SCAN+rVV10's value."}, {"quantity": "reaction energy with all the products on the surface, from the layer and the gas apart", "eV": {"r²SCAN+rVV10": -1.26, "optB88-vdW": -1.36, "rev-vdW-DF2": -1.06}, "agreement": "The slab's 3 methods with dispersion agree on the sign, and span 0.30 eV, or 24% of r²SCAN+rVV10's value."}], "states": [{"state": "the reaction's top", "energy_eV": -0.74, "lengths_Å": {"C112–H116": 1.5, "H116–W75": 1.86, "C112–W75": 2.58}, "height_of_its_Hf_above_the_undisturbed_layer's_highest_heavy_atom_Å": 1.5, "bonded_neighbours_Å": {"W75": "H116 1.86, C68 2.15, C63 2.16, C72 2.21, C112 2.58", "C112": "H117 1.09, H115 1.10, N113 1.43, W75 2.58", "H116": "W75 1.86"}, "bader_charges_e": {"W75": 1.0, "C112": 0.17, "H116": -0.22}, "work_function_eV": 2.72, "dipole_e_Å": 1.16}, {"state": "the products on the surface", "energy_eV": -1.26, "lengths_Å": {"C112–H116": 2.19, "H116–W75": 1.89, "C112–W75": 2.37}, "height_of_its_Hf_above_the_undisturbed_layer's_highest_heavy_atom_Å": 1.5, "bonded_neighbours_Å": {"W75": "H116 1.89, C63 2.18, C68 2.18, C72 2.23, C112 2.37", "C112": "H117 1.09, H115 1.11, N113 1.46, W75 2.37", "H116": "W83 1.88, W75 1.89, W74 1.91"}, "bader_charges_e": {"W75": 1.2, "C112": 0.04, "H116": -0.52}, "work_function_eV": 3.01, "dipole_e_Å": 1.02}], "positions_Å": {"the reaction's top": "C63 1.67 -0.01 13.09; C68 -0.85 -1.45 13.15; C72 -0.84 1.44 13.11; W75 0.03 -0.03 14.50; Hf111 -1.00 -0.36 19.61; C112 0.59 -0.37 17.00; N113 -0.11 -1.19 17.94; C114 0.30 -2.57 17.84; H115 1.69 -0.44 17.12; H116 0.63 -1.24 15.78; H117 0.28 0.67 17.06; H118 -0.04 -3.04 16.87; H119 -0.12 -3.17 18.65; H120 1.39 -2.69 17.84; C121 -1.85 2.65 19.60; N122 -0.79 1.67 19.69; C123 0.48 2.30 19.99; H124 -1.61 3.45 18.88; H125 -2.79 2.19 19.26; H126 -2.04 3.13 20.58; H127 1.28 1.55 20.07; H128 0.45 2.84 20.95; H129 0.77 3.03 19.22; C130 -2.99 -2.58 20.08; N131 -2.84 -1.14 20.01; C132 -4.08 -0.47 20.32; H133 -2.04 -3.09 19.86; H134 -3.74 -2.96 19.37; H135 -3.30 -2.90 21.08; H136 -3.99 0.61 20.24; H137 -4.89 -0.78 19.64; H138 -4.42 -0.70 21.35; C139 -0.17 -1.77 22.28; N140 0.21 -1.18 21.02; C141 1.65 -1.22 20.82; H142 -1.26 -1.74 22.40; H143 0.15 -2.83 22.34; H144 0.28 -1.25 23.13; H145 1.92 -0.82 19.84; H146 2.19 -0.63 21.58; H147 2.03 -2.25 20.87"}}], "not_searched": ["No further reaction was searched, since in the learned potential the precursor reacts freely with the face itself."], "rates": {"celsius": [150, 250, 350], "gas_pressure_Pa": 10, "log10_collisions_with_a_site_per_second": [4.1, 4.1, 4.0], "the_whole_molecule": {"vibrations": "estimated", "entropy_of_adsorption_J_per_mol_K_at_250_C_and_1_bar": -215, "desorption": {"log10_prefactor_per_second_at_250_C": 19.1, "arrhenius_activation_energy_eV_at_250_C": {"r²SCAN+rVV10": 1.1, "rev-vdW-DF2": 0.91, "optB88-vdW": 1.26}, "log10_rate_constant_per_second": {"r²SCAN+rVV10": [6.0, 8.5, 10.2], "rev-vdW-DF2": [8.2, 10.3, 11.7], "optB88-vdW": [4.1, 7.0, 8.9], "spread": [4.1, 3.3, 2.8]}}, "log10_share_of_sites_taken_if_it_did_not_react": {"r²SCAN+rVV10": [-1.8, -4.4, -6.1], "rev-vdW-DF2": [-4.1, -6.2, -7.7], "optB88-vdW": [-0.3, -2.9, -4.9], "spread": [3.8, 3.3, 2.8]}}, "reactions": [{"equation": "Hf(NMe₂)₄ → C₈H₂₃HfN₄* + H*, by C–H scission", "note": "By r²SCAN+rVV10 at 150 °C its H could return within a second, so its rate holds only if that H is carried off.", "vibrations": "estimated", "over_its_transition_state_from_the_bound_molecule": {"log10_prefactor_per_second_at_250_C": 10.6, "arrhenius_activation_energy_eV_at_250_C": {"r²SCAN+rVV10": 0.28, "rev-vdW-DF2": 0.27, "optB88-vdW": 0.35}, "log10_rate_constant_per_second": {"r²SCAN+rVV10": [7.2, 7.9, 8.3], "rev-vdW-DF2": [7.4, 8.0, 8.4], "optB88-vdW": [6.4, 7.2, 7.7], "spread": [1.0, 0.8, 0.7]}}, "log10_reverse_rate_constant_per_second": {"r²SCAN+rVV10": [6.7, 8.0, 8.8], "rev-vdW-DF2": [7.0, 8.2, 9.0], "optB88-vdW": [6.6, 7.9, 8.7], "spread": [0.4, 0.3, 0.3]}, "log10_chance_that_a_colliding_molecule_reacts_before_it_leaves": {"r²SCAN+rVV10": [0.0, -0.7, -1.9], "rev-vdW-DF2": [-0.9, -2.3, -3.3], "optB88-vdW": [0.0, -0.2, -1.2], "spread": [0.9, 2.1, 2.1]}, "log10_rate_per_site_per_second": {"r²SCAN+rVV10": [4.1, 3.4, 2.2], "rev-vdW-DF2": [3.2, 1.7, 0.7], "optB88-vdW": [4.1, 3.9, 2.8], "spread": [0.9, 2.2, 2.1]}}]}}, "run_times": ["annealing of the layer with the learned potential PET-MAD and D3(BJ), 2 runs (110 to 123 atoms): 216 to 370 s each on 16 vCPUs (AMD EPYC).", "search for the precursor's poses on the layer with the learned potential PET-MAD and D3(BJ), 2 runs (147 to 160 atoms): 942 to 986 s each on 16 vCPUs (AMD EPYC).", "search for the precursor's reaction in the layer with the learned potential PET-MAD and D3(BJ), 4 runs (147 to 160 atoms): 1,772 to 3,709 s each on 16 vCPUs (AMD EPYC).", "r²SCAN+rVV10 relaxation of a molecule in the DFT code, with the learned potential PET-MAD choosing the steps (37 atoms): 169 s on 16 vCPUs (AMD EPYC).", "r²SCAN+rVV10 single point of a molecule in the DFT code, with a search for lower electronic states (37 atoms): 47 s on 16 vCPUs (AMD EPYC).", "r²SCAN+rVV10 relaxation, with the learned potential PET-MAD choosing the steps, 15 runs (110 to 160 atoms): 34 to 366 s each on 16 vCPUs (AMD EPYC, Intel Xeon).", "anneals by molecular dynamics, and relaxations with a learned potential, and not DFT, 5 runs (147 to 160 atoms): 163 to 202 s each on one shared H100.", "r²SCAN+rVV10 single point, with a search for lower electronic states, 13 runs (110 to 160 atoms): 335 to 1,230 s each on 16 vCPUs (AMD EPYC, Intel Xeon).", "r²SCAN+rVV10 held relaxation, with the learned potential PET-MAD choosing the steps, 2 runs (160 atoms): 291 to 349 s each on 16 vCPUs (AMD EPYC, Intel Xeon).", "r²SCAN+rVV10 search for a saddle in the DFT code, with the learned potential PET-MAD choosing the steps, 4 runs (147 to 160 atoms): 356 to 765 s each on 16 vCPUs (Intel Xeon).", "r²SCAN+rVV10 relaxation of a molecule in the DFT code, with the learned potential PET-MAD choosing the steps (10 atoms): 28 s on 8 vCPUs (AMD EPYC).", "r²SCAN+rVV10 single point of a molecule in the DFT code, with a search for lower electronic states (10 atoms): 24 s on 8 vCPUs (AMD EPYC).", "rev-vdW-DF2 single point, with a search for lower electronic states, 13 runs (110 to 160 atoms): 221 to 1,876 s each on 16 vCPUs (AMD EPYC, Intel Xeon).", "optB88-vdW single point, with a search for lower electronic states, 13 runs (110 to 160 atoms): 211 to 874 s each on 16 vCPUs (AMD EPYC, Intel Xeon).", "rev-vdW-DF2 single point of a molecule in the DFT code, with a search for lower electronic states (37 atoms): 23 s on 16 vCPUs (AMD EPYC).", "optB88-vdW single point of a molecule in the DFT code, with a search for lower electronic states (37 atoms): 24 s on 16 vCPUs (AMD EPYC).", "rev-vdW-DF2 single point of a molecule in the DFT code, with a search for lower electronic states (10 atoms): 25 s on 8 vCPUs (Intel Xeon).", "optB88-vdW single point of a molecule in the DFT code, with a search for lower electronic states (10 atoms): 25 s on 8 vCPUs (Intel Xeon)."]}